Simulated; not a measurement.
{"material": "Rh on GaN(0001)", "family": "contacts to nitride semiconductors", "design": {"semiconductor": "GaN", "face": "(0001)", "contact": "Rh"}, "name": "Rh on GaN(0001)", "semiconductor": "GaN", "semiconductor_face": "(0001)", "contact": "Rh", "contact_structure": "fcc", "contact_space_group": "Fm-3m", "spin": "none, so any magnetic order is left out", "terminating_element": null, "segregated_element": null, "method": "Periodic cells of alternating semiconductor and contact, each with two interfaces and its own orientation of the contact, which takes the strain. The learned potential PET-MAD chose each cell's endings and arrangement. Our DFT code then relaxed all but the semiconductor's middle in r²SCAN (PAW, 480 eV). A barrier joins r²SCAN's Fermi level to the bulk's HSE06 band edges through the electrostatic potential in that middle, with spin–orbit coupling in the valence edge. It is the named face's, and the interface energy is the mean of that face's and the opposite one's. The interface energy is against the bulk semiconductor and the strained contact, whose strain energy is the learned potential's, at the chemical potentials given, which are in the middle of any range that is left free, and against the pure element for any added atoms. That with no reservoir has each cell at the potentials that favour it least, of those that the two crystals allow. A relaxation has settled once its forces are under 0.12 eV/Å and the next step promises under 0.03 eV, or once they are under 0.35 eV/Å and two steps have gained under 0.03 eV.", "check_against_measurements": {"summary": "This method failed its comparison with measurements on such contacts. Against published electron barriers of 13 contacts on GaN and AlN, it was 1.16 eV off (root mean square), though studies of n-type and p-type layers differ by more than that among themselves. Within one study, the difference between two contacts was 1.00 eV off, which is worse than the 0.42 eV of predicting none. AlGaN₂, BN, most compounds and interface energies are unchecked. That comparison came before the search was made to favour stoichiometric faces, and a rerun of most of its cases was still worse than predicting none. The calculated gaps of GaN and AlN are 3.15 and 5.61 eV, against a measured 3.43 (Liu et al., MRS Proceedings) and 6.02 (Physical Review B 82, 075208, 2010). So these values are this method's, and aren't known to be a real contact's.", "properties": {}}, "notes": ["on this polar face the barrier is rough, as the potential's slope in the semiconductor's middle is followed in a straight line to the face", "every interface is clean and at 0 K; the search lets the outer 3 to 4 Å of each crystal mix, which for a reactive metal can take up most or all of the contact, as that may be only 11 Å thick", "the search is short and can miss the lowest arrangement, and the barriers have no image lowering or band bending", "the k-mesh is shifted to leave out the zone's centre, so states at a band's very edge aren't sampled; a negative barrier means that the Fermi level lies in the band, and its size is rough", "VASP supplied the band edges' small steps from the k-mesh to the true extrema, and the spin–orbit shift", "in choosing the cells, any more or less N than a stoichiometric face has was priced at whichever end of the semiconductor's range of chemical potentials favours it least", "the search could add or remove outer atoms, so the element that meets the contact needn't be the one that usually ends this face"], "caution": "Some of these results are doubtful; see the notes after them.", "electron_barrier_eV": 1.78, "hole_barrier_eV": 1.38, "hse06_band_gap_eV": 3.15, "interface_energy_J_per_m2": 0.94, "interface_energy_with_no_reservoir_J_per_m2": 1.53, "values_are": "means over the cells", "cells_without_a_result": 0, "barrier_standard_error_eV": 0.14, "barrier_standard_error_is": "from the 0.27 eV by which such a contact's cells usually scatter", "chemical_potentials_against_the_elements_eV": {"Ga": -0.65, "N": -0.65, "Rh": 0.0}, "cells": [{"contact_face": "(100)", "contact_strains_percent": [2.8, -1.1], "area_angstrom2": 44.0, "formula": "Ga50N45Rh42", "electron_barrier_eV": 1.8, "hole_barrier_eV": 1.35, "interface_energy_J_per_m2": 0.97, "rough_electron_barrier_at_the_opposite_face_eV": 0.3, "k_mesh": [6, 4, 1], "largest_force_eV_per_angstrom": 0.099, "relaxation_settled": true, "thickest_mixed_layer_angstrom": 0.0, "contact_atoms": 42, "contact_atoms_over_3.6_angstrom_from_the_semiconductors": 28, "structure_from_the_learned_potential": {"lattice_angstrom": [[0.0, 5.523, 0.0], [-7.971, -2.761, 0.0], [0.719, -0.769, 38.635]], "species": ["Rh", "Rh", "Rh", "Rh", "Rh", "Rh", "Rh", "Rh", "Rh", "Rh", "Rh", "Rh", "Ga", "Ga", "Ga", "Ga", "Ga", "N", "N", "N", "N", "N", "Ga", "Ga", "Ga", "Ga", "Ga", "N", "N", "N", "N", "N", "Ga", "Ga", "Ga", "Ga", "Ga", "N", "N", "N", "N", "N", "Ga", "Ga", "Ga", "Ga", "Ga", "N", "N", "N", "N", "N", "Ga", "Ga", "Ga", "Ga", "Ga", "N", "N", "N", "N", "N", "Ga", "Ga", "Ga", "Ga", "Ga", "N", "N", "N", "N", "N", "Ga", "Ga", "Ga", "Ga", "Ga", "N", "N", "N", "N", "N", "Ga", "Ga", "Ga", "Ga", "Ga", "N", "N", "N", "N", "N", "Ga", "Ga", "Ga", "Ga", "Ga", "N", "N", "N", "N", "N", "Ga", "Ga", "Ga", "Ga", "Ga", "Rh", "Rh", "Rh", "Rh", "Rh", "Rh", "Rh", "Rh", "Rh", "Rh", "Rh", "Rh", "Rh", "Rh", "Rh", "Rh", "Rh", "Rh", "Rh", "Rh", "Rh", "Rh", "Rh", "Rh", "Rh", "Rh", "Rh", "Rh", "Rh", "Rh"], "cartesian_positions_angstrom": [[-2.914, 0.014, -16.302], [-0.28, 0.014, -16.301], [-5.572, 0.013, -16.287], [-5.595, 2.775, -16.284], [-0.266, 2.773, -16.245], [-2.93, 2.774, -16.244], [-4.258, -1.346, -14.391], [-6.913, 1.414, -14.389], [-4.26, 1.371, -14.382], [-6.911, -1.387, -14.38], [-1.6, 4.187, -14.346], [-1.601, 1.356, -14.345], [-3.036, 0.006, -12.69], [-0.156, 0.007, -12.69], [-5.96, 0.022, -12.662], [-5.196, 2.784, -12.66], [-1.576, 2.774, -12.488], [-4.826, 2.764, -10.73], [-6.326, 0.002, -10.73], [-0.015, -0.0, -10.731], [-3.167, -0.001, -10.731], [-1.588, 2.769, -10.62], [-3.226, 1.834, -10.062], [-7.924, -0.929, -10.059], [-6.398, 1.832, -10.045], [-4.754, -0.929, -10.045], [-1.59, 4.63, -10.012], [-3.197, 1.841, -8.126], [-7.957, -0.921, -8.123], [-6.382, 1.84, -8.113], [-4.772, -0.922, -8.113], [-1.592, 4.61, -8.092], [-1.592, 2.758, -7.466], [-4.784, 2.761, -7.454], [-6.37, 0.0, -7.453], [-3.188, 0.006, -7.445], [-7.966, -2.756, -7.444], [-6.375, 0.0, -5.516], [-3.189, 0.001, -5.51], [-4.782, 2.762, -5.516], [0.003, 0.001, -5.51], [-1.593, 2.76, -5.523], [0.001, 1.843, -4.862], [-4.782, -0.92, -4.861], [-6.374, 1.841, -4.861], [-1.593, 4.601, -4.864], [-3.186, 1.843, -4.862], [0.0, 1.841, -2.917], [-4.783, -0.92, -2.917], [-6.377, 1.841, -2.917], [-1.594, 4.602, -2.917], [-3.188, 1.841, -2.917], [-6.377, 0.0, -2.277], [-3.188, 0.0, -2.277], [-4.783, 2.761, -2.277], [0.0, 0.0, -2.277], [-1.594, 2.761, -2.277], [-6.377, 0.0, -0.32], [-3.188, 0.0, -0.32], [-4.783, 2.761, -0.32], [0.0, 0.0, -0.32], [-1.594, 2.761, -0.32], [0.0, 1.841, 0.32], [-4.783, -0.92, 0.32], [-6.377, 1.841, 0.32], [-1.594, 4.602, 0.32], [-3.188, 1.841, 0.32], [0.0, 1.841, 2.277], [-4.783, -0.92, 2.277], [-6.377, 1.841, 2.277], [-1.594, 4.602, 2.277], [-3.188, 1.841, 2.277], [-6.377, 0.0, 2.917], [-3.188, 0.0, 2.917], [-4.783, 2.761, 2.917], [0.0, 0.0, 2.917], [-1.594, 2.761, 2.917], [-6.377, -0.002, 4.87], [-3.19, -0.002, 4.87], [-4.784, 2.758, 4.872], [-0.002, -0.002, 4.871], [-1.595, 2.759, 4.871], [0.001, 1.84, 5.507], [-4.784, -0.922, 5.507], [-6.378, 1.838, 5.509], [-1.597, 4.601, 5.508], [-3.188, 1.838, 5.509], [-4.785, -0.921, 7.461], [-7.97, -0.922, 7.461], [-1.599, 4.599, 7.462], [-6.379, 1.834, 7.464], [-3.189, 1.834, 7.463], [-4.784, 2.762, 8.093], [-0.004, -0.002, 8.094], [-1.594, 2.759, 8.096], [-3.193, -0.006, 8.104], [-6.377, -0.006, 8.107], [-4.786, 2.756, 10.038], [-0.004, 5.517, 10.044], [-1.596, 2.753, 10.048], [-3.195, -0.014, 10.065], [-6.377, -0.015, 10.071], [-6.384, 1.852, 10.719], [-3.187, 1.85, 10.725], [-1.603, 4.6, 10.753], [-7.969, -0.926, 10.768], [-4.787, -0.938, 10.793], [-0.864, 3.41, 12.978], [-3.539, 0.658, 12.99], [-6.183, 0.659, 12.995], [-0.884, 0.649, 12.976], [-3.528, 3.417, 12.973], [-6.191, 3.419, 12.972], [-4.859, 2.006, 14.782], [-7.53, 2.001, 14.79], [-2.19, 2.0, 14.796], [-2.218, 4.76, 14.813], [-7.508, -0.763, 14.821], [-4.864, -0.762, 14.832], [-3.534, 0.627, 16.691], [-6.191, 0.629, 16.691], [-0.877, 3.379, 16.692], [-3.533, 3.372, 16.698], [-6.191, 3.37, 16.698], [-0.877, 0.615, 16.692], [-4.865, 2.007, 18.587], [-7.521, 2.007, 18.583], [-2.204, 4.77, 18.585], [-4.861, -0.753, 18.589], [-7.521, -0.752, 18.588], [-2.207, 2.008, 18.588], [-6.192, 3.396, 20.478], [-0.878, 0.641, 20.478], [-3.535, 0.635, 20.478], [-6.191, 0.618, 20.478], [-0.878, 3.375, 20.478], [-3.535, 3.379, 20.478]]}, "structure_relaxed_in_r2scan": {"lattice_angstrom": [[0.0, 5.523, 0.0], [-7.971, -2.761, 0.0], [0.724, -0.787, 38.604]], "species": ["Rh", "Rh", "Rh", "Rh", "Rh", "Rh", "Rh", "Rh", "Rh", "Rh", "Rh", "Rh", "Ga", "Ga", "Ga", "Ga", "Ga", "N", "N", "N", "N", "N", "Ga", "Ga", "Ga", "Ga", "Ga", "N", "N", "N", "N", "N", "Ga", "Ga", "Ga", "Ga", "Ga", "N", "N", "N", "N", "N", "Ga", "Ga", "Ga", "Ga", "Ga", "N", "N", "N", "N", "N", "Ga", "Ga", "Ga", "Ga", "Ga", "N", "N", "N", "N", "N", "Ga", "Ga", "Ga", "Ga", "Ga", "N", "N", "N", "N", "N", "Ga", "Ga", "Ga", "Ga", "Ga", "N", "N", "N", "N", "N", "Ga", "Ga", "Ga", "Ga", "Ga", "N", "N", "N", "N", "N", "Ga", "Ga", "Ga", "Ga", "Ga", "N", "N", "N", "N", "N", "Ga", "Ga", "Ga", "Ga", "Ga", "Rh", "Rh", "Rh", "Rh", "Rh", "Rh", "Rh", "Rh", "Rh", "Rh", "Rh", "Rh", "Rh", "Rh", "Rh", "Rh", "Rh", "Rh", "Rh", "Rh", "Rh", "Rh", "Rh", "Rh", "Rh", "Rh", "Rh", "Rh", "Rh", "Rh"], "cartesian_positions_angstrom": [[-2.925, 0.014, -16.268], [-0.278, 0.01, -16.265], [-5.577, 0.012, -16.255], [-5.596, 2.774, -16.252], [-0.262, 2.771, -16.233], [-2.937, 2.773, -16.231], [-4.258, -1.35, -14.363], [-6.912, 1.417, -14.358], [-4.256, 1.371, -14.356], [-6.915, -1.39, -14.358], [-1.601, 4.195, -14.346], [-1.601, 1.352, -14.344], [-3.034, 0.003, -12.69], [-0.162, 0.006, -12.688], [-5.968, 0.016, -12.657], [-5.196, 2.779, -12.654], [-1.582, 2.777, -12.497], [-4.832, 2.762, -10.714], [-6.326, 0.001, -10.714], [-0.02, -0.004, -10.715], [-3.167, -0.005, -10.716], [-1.592, 2.768, -10.616], [-3.227, 1.83, -10.071], [-7.929, -0.931, -10.068], [-6.401, 1.83, -10.047], [-4.757, -0.93, -10.047], [-1.594, 4.626, -10.014], [-3.198, 1.84, -8.12], [-7.959, -0.922, -8.118], [-6.385, 1.838, -8.104], [-4.773, -0.923, -8.104], [-1.594, 4.609, -8.083], [-1.594, 2.756, -7.471], [-4.786, 2.759, -7.458], [-6.372, -0.002, -7.457], [-3.19, 0.005, -7.448], [-7.968, -2.757, -7.448], [-6.376, -0.0, -5.513], [-3.189, 0.002, -5.508], [-4.782, 2.761, -5.514], [0.002, 0.002, -5.508], [-1.594, 2.758, -5.522], [-0.0, 1.842, -4.862], [-4.783, -0.921, -4.862], [-6.376, 1.84, -4.862], [-1.594, 4.6, -4.865], [-3.187, 1.842, -4.862], [0.0, 1.841, -2.917], [-4.783, -0.92, -2.917], [-6.377, 1.841, -2.917], [-1.594, 4.602, -2.917], [-3.188, 1.841, -2.917], [-6.377, 0.0, -2.277], [-3.188, 0.0, -2.277], [-4.783, 2.761, -2.277], [0.0, 0.0, -2.277], [-1.594, 2.761, -2.277], [-6.377, 0.0, -0.32], [-3.188, 0.0, -0.32], [-4.783, 2.761, -0.32], [0.0, 0.0, -0.32], [-1.594, 2.761, -0.32], [0.0, 1.841, 0.32], [-4.783, -0.92, 0.32], [-6.377, 1.841, 0.32], [-1.594, 4.602, 0.32], [-3.188, 1.841, 0.32], [0.0, 1.841, 2.277], [-4.783, -0.92, 2.277], [-6.377, 1.841, 2.277], [-1.594, 4.602, 2.277], [-3.188, 1.841, 2.277], [-6.377, 0.0, 2.917], [-3.188, 0.0, 2.917], [-4.783, 2.761, 2.917], [0.0, 0.0, 2.917], [-1.594, 2.761, 2.917], [-6.378, 0.004, 4.862], [-3.19, 0.004, 4.863], [-4.784, 2.766, 4.867], [-0.002, 0.004, 4.866], [-1.595, 2.766, 4.865], [0.001, 1.847, 5.508], [-4.784, -0.913, 5.508], [-6.379, 1.843, 5.509], [-1.598, 4.608, 5.508], [-3.188, 1.844, 5.509], [-4.786, -0.904, 7.456], [-7.969, -0.907, 7.456], [-1.602, 4.614, 7.457], [-6.381, 1.846, 7.458], [-3.188, 1.848, 7.458], [-4.784, 2.777, 8.087], [-0.006, 0.014, 8.094], [-1.592, 2.774, 8.1], [-3.195, 0.009, 8.114], [-6.377, 0.008, 8.117], [-4.786, 2.781, 10.022], [-0.003, 5.539, 10.035], [-1.597, 2.775, 10.048], [-3.194, 0.008, 10.076], [-6.379, 0.006, 10.085], [-6.378, 1.887, 10.722], [-3.196, 1.881, 10.732], [-1.592, 4.622, 10.766], [-7.98, -0.911, 10.783], [-4.786, -0.926, 10.81], [-0.871, 3.385, 12.971], [-3.534, 0.62, 12.964], [-6.19, 0.623, 12.96], [-0.882, 0.621, 12.973], [-3.528, 3.383, 12.97], [-6.193, 3.383, 12.968], [-4.862, 1.978, 14.773], [-7.519, 1.978, 14.785], [-2.206, 1.983, 14.788], [-2.208, 4.747, 14.804], [-7.518, -0.774, 14.803], [-4.865, -0.77, 14.81], [-3.535, 0.603, 16.688], [-6.192, 0.604, 16.69], [-0.878, 3.359, 16.691], [-3.537, 3.356, 16.69], [-6.19, 3.354, 16.688], [-0.876, 0.599, 16.689], [-4.863, 1.986, 18.588], [-7.517, 1.985, 18.586], [-2.202, 4.748, 18.583], [-4.861, -0.774, 18.581], [-7.522, -0.775, 18.583], [-2.208, 1.986, 18.586], [-6.19, 3.376, 20.475], [-0.876, 0.616, 20.479], [-3.534, 0.611, 20.476], [-6.192, 0.598, 20.476], [-0.875, 3.359, 20.481], [-3.53, 3.364, 20.477]]}}, {"contact_face": "(111)", "contact_strains_percent": [2.8, 2.8], "area_angstrom2": 26.4, "formula": "Ga27N24Rh28", "electron_barrier_eV": 1.74, "hole_barrier_eV": 1.42, "interface_energy_J_per_m2": 0.95, "rough_electron_barrier_at_the_opposite_face_eV": 1.47, "k_mesh": [6, 6, 1], "largest_force_eV_per_angstrom": 0.076, "relaxation_settled": true, "thickest_mixed_layer_angstrom": 2.1, "contact_atoms": 28, "contact_atoms_over_3.6_angstrom_from_the_semiconductors": 17, "structure_from_the_learned_potential": {"lattice_angstrom": [[0.0, 5.523, 0.0], [-4.783, -2.761, 0.0], [-1.904, -2.972, 38.028]], "species": ["Rh", "Rh", "Rh", "Rh", "Ga", "Rh", "Rh", "Rh", "Rh", "Ga", "Ga", "N", "N", "N", "Ga", "Ga", "Ga", "N", "N", "N", "Ga", "Ga", "Ga", "N", "N", "N", "Ga", "Ga", "Ga", "N", "N", "N", "Ga", "Ga", "Ga", "N", "N", "N", "Ga", "Ga", "Ga", "N", "N", "N", "Ga", "Ga", "Ga", "N", "N", "N", "Ga", "Ga", "Ga", "N", "N", "N", "Ga", "Ga", "Ga", "Rh", "Rh", "Rh", "Rh", "Rh", "Rh", "Rh", "Rh", "Rh", "Rh", "Rh", "Rh", "Rh", "Rh", "Rh", "Rh", "Rh", "Rh", "Rh", "Rh"], "cartesian_positions_angstrom": [[-0.49, 0.715, -14.205], [-2.873, -0.735, -14.197], [-2.876, 2.029, -14.173], [-0.455, 3.415, -14.183], [-1.141, -0.638, -12.168], [-3.702, 3.362, -12.027], [-1.317, 2.103, -11.944], [-3.622, 0.576, -11.935], [-2.097, 4.298, -10.078], [-4.585, -0.774, -10.012], [-2.956, 1.932, -10.007], [0.002, 1.851, -8.094], [-3.177, 1.833, -8.091], [-1.591, -0.919, -8.071], [-0.007, -0.005, -7.491], [-1.584, 2.778, -7.447], [-3.168, -0.003, -7.444], [-3.19, 0.003, -5.498], [0.003, 0.001, -5.526], [-1.592, 2.758, -5.5], [0.002, 1.837, -4.866], [-1.589, -0.918, -4.87], [-3.19, 1.844, -4.866], [0.0, 1.841, -2.917], [-1.594, -0.92, -2.917], [-3.188, 1.841, -2.917], [-3.188, 0.0, -2.277], [0.0, 0.0, -2.277], [-1.594, 2.761, -2.277], [-3.188, 0.0, -0.32], [0.0, 0.0, -0.32], [-1.594, 2.761, -0.32], [0.0, 1.841, 0.32], [-1.594, -0.92, 0.32], [-3.188, 1.841, 0.32], [0.0, 1.841, 2.277], [-1.594, -0.92, 2.277], [-3.188, 1.841, 2.277], [-3.188, 0.0, 2.917], [0.0, 0.0, 2.917], [-1.594, 2.761, 2.917], [-3.19, 0.0, 4.871], [-0.0, -0.001, 4.871], [-1.597, 2.76, 4.871], [-0.001, 1.84, 5.506], [-1.595, -0.921, 5.504], [-3.19, 1.84, 5.512], [-1.597, -0.922, 7.456], [-0.003, 1.839, 7.458], [-3.191, 1.839, 7.471], [-3.19, -0.009, 8.095], [-1.591, 2.765, 8.096], [-0.01, 0.002, 8.096], [-3.192, -0.014, 10.053], [-0.014, 0.001, 10.054], [-1.59, 2.765, 10.054], [-3.193, 1.839, 10.682], [-0.004, 1.838, 10.765], [-1.599, -0.923, 10.779], [-0.781, 3.198, 13.043], [-0.799, 0.46, 13.044], [-3.203, -0.949, 13.044], [-3.189, 1.824, 13.139], [-4.001, 0.437, 15.205], [-1.595, 4.587, 15.197], [-1.583, 1.816, 15.205], [-3.984, 3.219, 15.206], [-2.386, 3.203, 17.339], [0.001, 4.592, 17.339], [-2.397, 0.445, 17.338], [-0.0, 1.826, 17.357], [-3.186, 1.821, 19.521], [-0.797, 3.206, 19.521], [-3.185, -0.937, 19.522], [-0.798, 0.445, 19.516], [-3.978, 0.436, 21.699], [-1.601, 1.83, 21.696], [-4.0, 3.201, 21.688], [-1.586, 4.59, 21.646]]}, "structure_relaxed_in_r2scan": {"lattice_angstrom": [[0.0, 5.523, 0.0], [-4.783, -2.761, 0.0], [-1.9, -2.991, 38.031]], "species": ["Rh", "Rh", "Rh", "Rh", "Ga", "Rh", "Rh", "Rh", "Rh", "Ga", "Ga", "N", "N", "N", "Ga", "Ga", "Ga", "N", "N", "N", "Ga", "Ga", "Ga", "N", "N", "N", "Ga", "Ga", "Ga", "N", "N", "N", "Ga", "Ga", "Ga", "N", "N", "N", "Ga", "Ga", "Ga", "N", "N", "N", "Ga", "Ga", "Ga", "N", "N", "N", "Ga", "Ga", "Ga", "N", "N", "N", "Ga", "Ga", "Ga", "Rh", "Rh", "Rh", "Rh", "Rh", "Rh", "Rh", "Rh", "Rh", "Rh", "Rh", "Rh", "Rh", "Rh", "Rh", "Rh", "Rh", "Rh", "Rh", "Rh"], "cartesian_positions_angstrom": [[-0.498, 0.711, -14.209], [-2.888, -0.731, -14.188], [-2.892, 2.024, -14.161], [-0.489, 3.421, -14.174], [-1.168, -0.624, -12.184], [-3.699, 3.379, -12.036], [-1.341, 2.069, -11.956], [-3.691, 0.598, -11.95], [-2.064, 4.261, -10.096], [-4.575, -0.753, -10.018], [-2.954, 1.912, -10.012], [0.011, 1.852, -8.1], [-3.171, 1.832, -8.092], [-1.588, -0.92, -8.062], [-0.002, -0.006, -7.496], [-1.577, 2.78, -7.45], [-3.159, -0.004, -7.444], [-3.186, 0.003, -5.494], [0.009, 0.002, -5.526], [-1.586, 2.757, -5.497], [0.006, 1.836, -4.868], [-1.584, -0.918, -4.873], [-3.187, 1.845, -4.869], [0.0, 1.841, -2.917], [-1.594, -0.92, -2.917], [-3.188, 1.841, -2.917], [-3.188, 0.0, -2.277], [0.0, 0.0, -2.277], [-1.594, 2.761, -2.277], [-3.188, 0.0, -0.32], [0.0, 0.0, -0.32], [-1.594, 2.761, -0.32], [0.0, 1.841, 0.32], [-1.594, -0.92, 0.32], [-3.188, 1.841, 0.32], [0.0, 1.841, 2.277], [-1.594, -0.92, 2.277], [-3.188, 1.841, 2.277], [-3.188, 0.0, 2.917], [0.0, 0.0, 2.917], [-1.594, 2.761, 2.917], [-3.19, 0.0, 4.867], [0.0, -0.002, 4.867], [-1.597, 2.759, 4.868], [-0.002, 1.84, 5.505], [-1.596, -0.922, 5.505], [-3.19, 1.839, 5.515], [-1.597, -0.923, 7.453], [-0.003, 1.838, 7.454], [-3.192, 1.838, 7.472], [-3.192, -0.013, 8.102], [-1.589, 2.764, 8.101], [-0.012, 0.002, 8.102], [-3.193, -0.017, 10.054], [-0.016, 0.003, 10.053], [-1.588, 2.764, 10.052], [-3.193, 1.838, 10.68], [-0.005, 1.837, 10.782], [-1.599, -0.925, 10.785], [-0.793, 3.207, 13.038], [-0.794, 0.446, 13.039], [-3.187, -0.93, 13.04], [-3.182, 1.831, 13.13], [-4.004, 0.439, 15.206], [-1.592, 4.589, 15.207], [-1.568, 1.816, 15.202], [-3.985, 3.233, 15.204], [-2.389, 3.2, 17.352], [0.004, 4.597, 17.348], [-2.39, 0.444, 17.348], [0.002, 1.83, 17.377], [-3.19, 1.822, 19.52], [-0.801, 3.209, 19.526], [-3.184, -0.938, 19.528], [-0.797, 0.443, 19.521], [-3.979, 0.444, 21.692], [-1.597, 1.829, 21.688], [-3.995, 3.208, 21.686], [-1.588, 4.594, 21.659]]}}, {"contact_face": "(100)", "contact_strains_percent": [3.8, 2.8], "area_angstrom2": 61.6, "formula": "Ga70N63Rh56", "electron_barrier_eV": 1.79, "hole_barrier_eV": 1.37, "interface_energy_J_per_m2": 0.92, "rough_electron_barrier_at_the_opposite_face_eV": 0.44, "k_mesh": [6, 2, 1], "largest_force_eV_per_angstrom": 0.089, "relaxation_settled": true, "thickest_mixed_layer_angstrom": 0.0, "contact_atoms": 56, "contact_atoms_over_3.6_angstrom_from_the_semiconductors": 34, "structure_from_the_learned_potential": {"lattice_angstrom": [[0.0, 5.523, 0.0], [-11.159, -2.761, 0.0], [-3.767, -0.762, 38.295]], "species": ["Rh", "Rh", "Rh", "Rh", "Rh", "Rh", "Rh", "Rh", "Rh", "Rh", "Rh", "Rh", "Rh", "Rh", "Rh", "Rh", "Ga", "Ga", "Ga", "Ga", "Ga", "Ga", "Ga", "N", "N", "N", "N", "N", "N", "N", "Ga", "Ga", "Ga", "Ga", "Ga", "Ga", "Ga", "N", "N", "N", "N", "N", "N", "N", "Ga", "Ga", "Ga", "Ga", "Ga", "Ga", "Ga", "N", "N", "N", "N", "N", "N", "N", "Ga", "Ga", "Ga", "Ga", "Ga", "Ga", "Ga", "N", "N", "N", "N", "N", "N", "N", "Ga", "Ga", "Ga", "Ga", "Ga", "Ga", "Ga", "N", "N", "N", "N", "N", "N", "N", "Ga", "Ga", "Ga", "Ga", "Ga", "Ga", "Ga", "N", "N", "N", "N", "N", "N", "N", "Ga", "Ga", "Ga", "Ga", "Ga", "Ga", "Ga", "N", "N", "N", "N", "N", "N", "N", "Ga", "Ga", "Ga", "Ga", "Ga", "Ga", "Ga", "N", "N", "N", "N", "N", "N", "N", "Ga", "Ga", "Ga", "Ga", "Ga", "Ga", "Ga", "N", "N", "N", "N", "N", "N", "N", "Ga", "Ga", "Ga", "Ga", "Ga", "Ga", "Ga", "Rh", "Rh", "Rh", "Rh", "Rh", "Rh", "Rh", "Rh", "Rh", "Rh", "Rh", "Rh", "Rh", "Rh", "Rh", "Rh", "Rh", "Rh", "Rh", "Rh", "Rh", "Rh", "Rh", "Rh", "Rh", "Rh", "Rh", "Rh", "Rh", "Rh", "Rh", "Rh", "Rh", "Rh", "Rh", "Rh", "Rh", "Rh", "Rh", "Rh"], "cartesian_positions_angstrom": [[-3.394, 0.026, -16.216], [-6.16, 0.026, -16.217], [-0.592, 0.028, -16.173], [-8.962, 0.028, -16.176], [-6.184, 2.786, -16.163], [-3.37, 2.786, -16.163], [-0.558, 2.787, -16.154], [-8.996, 2.788, -16.153], [-1.998, 4.188, -14.337], [-7.558, -1.335, -14.337], [-2.0, 1.389, -14.33], [-7.559, 1.387, -14.331], [-4.778, 4.197, -14.322], [-4.78, 1.368, -14.321], [-10.358, -1.349, -14.216], [-10.359, 1.412, -14.214], [-3.323, 0.016, -12.697], [-6.233, 0.016, -12.697], [-0.45, 0.036, -12.645], [-9.107, 0.034, -12.645], [-8.559, 2.798, -12.641], [-0.998, 2.798, -12.64], [-4.778, 2.784, -12.469], [-3.201, 0.002, -10.732], [-8.044, 2.766, -10.728], [-6.356, 0.001, -10.732], [-1.513, 2.766, -10.727], [-0.055, 0.002, -10.713], [-9.502, 0.001, -10.713], [-4.778, 2.771, -10.607], [-3.125, 1.837, -10.068], [-6.432, 1.837, -10.068], [-9.612, 1.829, -10.044], [-11.104, -0.933, -10.043], [-7.94, -0.932, -10.04], [-1.617, 4.592, -10.039], [-4.778, -0.884, -10.014], [-3.172, 1.842, -8.128], [-6.388, 1.842, -8.129], [-9.577, 1.839, -8.109], [-11.142, -0.922, -8.108], [-7.957, -0.923, -8.107], [-1.603, 4.6, -8.106], [-4.78, -0.908, -8.093], [-4.78, 2.759, -7.474], [-1.584, 2.76, -7.455], [-7.976, 2.76, -7.455], [-9.554, -0.0, -7.451], [-0.005, -0.0, -7.452], [-6.376, 0.008, -7.445], [-3.184, 0.008, -7.445], [-9.563, -0.0, -5.513], [-6.376, 0.003, -5.509], [-7.973, 2.761, -5.515], [-3.186, 0.002, -5.509], [-4.781, 2.759, -5.526], [-0.0, -0.001, -5.514], [-1.59, 2.761, -5.516], [0.002, 1.84, -4.862], [-7.97, -0.92, -4.862], [-9.565, 1.841, -4.862], [-4.781, -0.922, -4.866], [-6.375, 1.844, -4.864], [-1.592, 4.602, -4.862], [-3.187, 1.844, -4.864], [0.0, 1.841, -2.917], [-7.971, -0.92, -2.917], [-9.565, 1.841, -2.917], [-4.783, -0.92, -2.917], [-6.377, 1.841, -2.917], [-1.594, 4.602, -2.917], [-3.188, 1.841, -2.917], [-9.565, 0.0, -2.277], [-6.377, 0.0, -2.277], [-7.971, 2.761, -2.277], [-3.188, 0.0, -2.277], [-4.783, 2.761, -2.277], [0.0, 0.0, -2.277], [-1.594, 2.761, -2.277], [-9.565, 0.0, -0.32], [-6.377, 0.0, -0.32], [-7.971, 2.761, -0.32], [-3.188, 0.0, -0.32], [-4.783, 2.761, -0.32], [0.0, 0.0, -0.32], [-1.594, 2.761, -0.32], [0.0, 1.841, 0.32], [-7.971, -0.92, 0.32], [-9.565, 1.841, 0.32], [-4.783, -0.92, 0.32], [-6.377, 1.841, 0.32], [-1.594, 4.602, 0.32], [-3.188, 1.841, 0.32], [0.0, 1.841, 2.277], [-7.971, -0.92, 2.277], [-9.565, 1.841, 2.277], [-4.783, -0.92, 2.277], [-6.377, 1.841, 2.277], [-1.594, 4.602, 2.277], [-3.188, 1.841, 2.277], [-9.565, 0.0, 2.917], [-6.377, 0.0, 2.917], [-7.971, 2.761, 2.917], [-3.188, 0.0, 2.917], [-4.783, 2.761, 2.917], [0.0, 0.0, 2.917], [-1.594, 2.761, 2.917], [-9.566, -0.002, 4.872], [-6.377, -0.001, 4.87], [-7.973, 2.759, 4.87], [-3.189, -0.002, 4.87], [-4.784, 2.76, 4.871], [-0.002, -0.001, 4.87], [-1.596, 2.759, 4.872], [-0.001, 1.838, 5.509], [-7.971, -0.922, 5.507], [-9.568, 1.84, 5.508], [-4.782, -0.921, 5.508], [-6.378, 1.84, 5.508], [-1.595, 4.602, 5.508], [-3.19, 1.838, 5.509], [-6.381, 1.838, 7.461], [-7.972, -0.924, 7.461], [-4.783, -0.921, 7.462], [-9.569, 1.84, 7.462], [-1.596, 4.602, 7.463], [-0.001, 1.833, 7.463], [-3.191, 1.834, 7.463], [-1.596, 2.761, 8.091], [-9.567, -0.0, 8.093], [-4.786, 2.761, 8.092], [-6.378, -0.003, 8.098], [-7.975, 2.758, 8.1], [-3.19, -0.006, 8.109], [-0.003, 5.516, 8.11], [-1.598, 2.754, 10.036], [-9.572, -0.005, 10.04], [-4.783, 2.757, 10.041], [-6.385, -0.008, 10.053], [-7.972, 2.752, 10.056], [-3.193, -0.016, 10.073], [-0.004, 5.505, 10.075], [-11.16, -0.91, 10.715], [-3.195, 1.852, 10.716], [-7.972, -0.914, 10.737], [-6.383, 1.846, 10.741], [-4.785, -0.928, 10.774], [-9.57, 1.83, 10.778], [-1.597, 4.581, 10.796], [-0.171, 3.439, 12.951], [-5.736, 0.666, 12.97], [-2.96, 3.438, 12.951], [-8.557, 3.43, 12.975], [-8.536, 0.667, 12.961], [-5.759, 3.427, 12.962], [-2.949, 0.674, 12.985], [-0.177, 0.677, 12.99], [-1.57, 2.029, 14.712], [-9.919, -0.737, 14.719], [-4.377, 2.022, 14.716], [-7.121, -0.744, 14.73], [-7.174, 2.016, 14.734], [-4.335, -0.747, 14.745], [-9.954, 2.014, 14.753], [-1.564, 4.776, 14.758], [-5.752, 0.64, 16.574], [-8.542, 0.632, 16.585], [-0.173, 3.392, 16.586], [-2.963, 3.392, 16.585], [-5.75, 3.395, 16.578], [-8.541, 3.404, 16.579], [-0.174, 0.651, 16.573], [-2.964, 0.65, 16.573], [-7.139, 2.029, 18.438], [-9.946, 2.03, 18.44], [-1.578, 4.792, 18.436], [-4.359, -0.732, 18.432], [-7.139, -0.733, 18.434], [-9.945, -0.734, 18.432], [-1.569, 2.027, 18.428], [-4.352, 2.027, 18.431], [-8.542, 3.395, 20.276], [-0.187, 0.638, 20.288], [-2.964, 0.646, 20.299], [-5.74, 0.655, 20.289], [-8.543, 0.66, 20.276], [-0.187, 3.417, 20.288], [-2.964, 3.408, 20.299], [-5.74, 3.399, 20.289]]}, "structure_relaxed_in_r2scan": {"lattice_angstrom": [[0.0, 5.523, 0.0], [-11.159, -2.761, 0.0], [-3.767, -0.778, 38.266]], "species": ["Rh", "Rh", "Rh", "Rh", "Rh", "Rh", "Rh", "Rh", "Rh", "Rh", "Rh", "Rh", "Rh", "Rh", "Rh", "Rh", "Ga", "Ga", "Ga", "Ga", "Ga", "Ga", "Ga", "N", "N", "N", "N", "N", "N", "N", "Ga", "Ga", "Ga", "Ga", "Ga", "Ga", "Ga", "N", "N", "N", "N", "N", "N", "N", "Ga", "Ga", "Ga", "Ga", "Ga", "Ga", "Ga", "N", "N", "N", "N", "N", "N", "N", "Ga", "Ga", "Ga", "Ga", "Ga", "Ga", "Ga", "N", "N", "N", "N", "N", "N", "N", "Ga", "Ga", "Ga", "Ga", "Ga", "Ga", "Ga", "N", "N", "N", "N", "N", "N", "N", "Ga", "Ga", "Ga", "Ga", "Ga", "Ga", "Ga", "N", "N", "N", "N", "N", "N", "N", "Ga", "Ga", "Ga", "Ga", "Ga", "Ga", "Ga", "N", "N", "N", "N", "N", "N", "N", "Ga", "Ga", "Ga", "Ga", "Ga", "Ga", "Ga", "N", "N", "N", "N", "N", "N", "N", "Ga", "Ga", "Ga", "Ga", "Ga", "Ga", "Ga", "N", "N", "N", "N", "N", "N", "N", "Ga", "Ga", "Ga", "Ga", "Ga", "Ga", "Ga", "Rh", "Rh", "Rh", "Rh", "Rh", "Rh", "Rh", "Rh", "Rh", "Rh", "Rh", "Rh", "Rh", "Rh", "Rh", "Rh", "Rh", "Rh", "Rh", "Rh", "Rh", "Rh", "Rh", "Rh", "Rh", "Rh", "Rh", "Rh", "Rh", "Rh", "Rh", "Rh", "Rh", "Rh", "Rh", "Rh", "Rh", "Rh", "Rh", "Rh"], "cartesian_positions_angstrom": [[-3.39, 0.024, -16.184], [-6.171, 0.023, -16.185], [-0.59, 0.024, -16.152], [-8.967, 0.023, -16.154], [-6.188, 2.78, -16.153], [-3.372, 2.78, -16.154], [-0.563, 2.781, -16.138], [-8.994, 2.783, -16.137], [-1.999, 4.186, -14.318], [-7.56, -1.334, -14.315], [-1.998, 1.379, -14.31], [-7.56, 1.378, -14.31], [-4.78, 4.201, -14.317], [-4.778, 1.36, -14.312], [-10.357, -1.356, -14.217], [-10.361, 1.403, -14.219], [-3.327, 0.011, -12.7], [-6.233, 0.012, -12.699], [-0.428, 0.027, -12.649], [-9.131, 0.028, -12.647], [-8.527, 2.791, -12.633], [-1.033, 2.791, -12.632], [-4.784, 2.784, -12.474], [-3.205, -0.002, -10.724], [-8.048, 2.767, -10.71], [-6.357, -0.001, -10.723], [-1.515, 2.767, -10.71], [-0.061, 0.002, -10.7], [-9.502, 0.002, -10.699], [-4.782, 2.77, -10.601], [-3.131, 1.833, -10.077], [-6.432, 1.834, -10.076], [-9.617, 1.829, -10.045], [-11.105, -0.933, -10.045], [-7.942, -0.929, -10.041], [-1.621, 4.594, -10.041], [-4.781, -0.886, -10.017], [-3.172, 1.842, -8.124], [-6.391, 1.842, -8.123], [-9.58, 1.838, -8.101], [-11.142, -0.923, -8.101], [-7.958, -0.922, -8.098], [-1.605, 4.6, -8.098], [-4.781, -0.908, -8.086], [-4.782, 2.758, -7.479], [-1.585, 2.759, -7.458], [-7.978, 2.759, -7.458], [-9.556, -0.001, -7.452], [-0.007, -0.001, -7.452], [-6.377, 0.008, -7.447], [-3.186, 0.008, -7.448], [-9.563, -0.0, -5.509], [-6.376, 0.003, -5.507], [-7.972, 2.761, -5.513], [-3.187, 0.003, -5.507], [-4.782, 2.759, -5.526], [-0.002, -0.0, -5.509], [-1.592, 2.761, -5.513], [0.001, 1.841, -4.862], [-7.97, -0.921, -4.862], [-9.565, 1.841, -4.862], [-4.782, -0.922, -4.866], [-6.375, 1.844, -4.864], [-1.594, 4.602, -4.862], [-3.189, 1.844, -4.864], [0.0, 1.841, -2.917], [-7.971, -0.92, -2.917], [-9.565, 1.841, -2.917], [-4.783, -0.92, -2.917], [-6.377, 1.841, -2.917], [-1.594, 4.602, -2.917], [-3.188, 1.841, -2.917], [-9.565, 0.0, -2.277], [-6.377, 0.0, -2.277], [-7.971, 2.761, -2.277], [-3.188, 0.0, -2.277], [-4.783, 2.761, -2.277], [0.0, 0.0, -2.277], [-1.594, 2.761, -2.277], [-9.565, 0.0, -0.32], [-6.377, 0.0, -0.32], [-7.971, 2.761, -0.32], [-3.188, 0.0, -0.32], [-4.783, 2.761, -0.32], [0.0, 0.0, -0.32], [-1.594, 2.761, -0.32], [0.0, 1.841, 0.32], [-7.971, -0.92, 0.32], [-9.565, 1.841, 0.32], [-4.783, -0.92, 0.32], [-6.377, 1.841, 0.32], [-1.594, 4.602, 0.32], [-3.188, 1.841, 0.32], [0.0, 1.841, 2.277], [-7.971, -0.92, 2.277], [-9.565, 1.841, 2.277], [-4.783, -0.92, 2.277], [-6.377, 1.841, 2.277], [-1.594, 4.602, 2.277], [-3.188, 1.841, 2.277], [-9.565, 0.0, 2.917], [-6.377, 0.0, 2.917], [-7.971, 2.761, 2.917], [-3.188, 0.0, 2.917], [-4.783, 2.761, 2.917], [0.0, 0.0, 2.917], [-1.594, 2.761, 2.917], [-9.566, 0.005, 4.867], [-6.377, 0.004, 4.865], [-7.973, 2.765, 4.864], [-3.189, 0.004, 4.863], [-4.784, 2.766, 4.866], [-0.001, 0.004, 4.863], [-1.595, 2.766, 4.868], [-0.0, 1.843, 5.508], [-7.97, -0.916, 5.508], [-9.568, 1.848, 5.508], [-4.782, -0.913, 5.508], [-6.379, 1.845, 5.508], [-1.595, 4.61, 5.508], [-3.19, 1.843, 5.508], [-6.382, 1.851, 7.457], [-7.969, -0.911, 7.457], [-4.781, -0.906, 7.458], [-9.57, 1.856, 7.458], [-1.595, 4.619, 7.458], [-0.0, 1.844, 7.457], [-3.191, 1.846, 7.457], [-1.596, 2.776, 8.084], [-9.565, 0.014, 8.09], [-4.786, 2.775, 8.09], [-6.376, 0.011, 8.104], [-7.975, 2.772, 8.106], [-3.188, 0.007, 8.117], [-0.003, 5.529, 8.12], [-1.595, 2.78, 10.018], [-9.572, 0.017, 10.029], [-4.777, 2.778, 10.031], [-6.384, 0.011, 10.057], [-7.967, 2.771, 10.061], [-3.192, 0.004, 10.084], [-0.0, 5.525, 10.089], [-11.164, -0.875, 10.716], [-3.184, 1.884, 10.717], [-7.982, -0.891, 10.745], [-6.367, 1.868, 10.75], [-4.791, -0.915, 10.789], [-9.559, 1.844, 10.796], [-1.597, 4.592, 10.816], [-0.173, 3.405, 12.947], [-5.748, 0.643, 12.961], [-2.964, 3.405, 12.943], [-8.554, 3.406, 12.959], [-8.542, 0.641, 12.959], [-5.761, 3.404, 12.956], [-2.959, 0.643, 12.951], [-0.176, 0.644, 12.952], [-1.575, 2.001, 14.703], [-9.935, -0.761, 14.714], [-4.365, 2.001, 14.71], [-7.14, -0.758, 14.723], [-7.163, 2.003, 14.724], [-4.346, -0.756, 14.727], [-9.945, 2.005, 14.734], [-1.57, 4.768, 14.732], [-5.756, 0.619, 16.576], [-8.548, 0.616, 16.585], [-0.18, 3.377, 16.574], [-2.965, 3.377, 16.573], [-5.753, 3.378, 16.574], [-8.544, 3.383, 16.583], [-0.176, 0.624, 16.572], [-2.966, 0.624, 16.573], [-7.14, 2.008, 18.435], [-9.948, 2.01, 18.435], [-1.577, 4.77, 18.428], [-4.359, -0.757, 18.427], [-7.143, -0.756, 18.433], [-9.952, -0.756, 18.431], [-1.574, 2.007, 18.426], [-4.354, 2.007, 18.428], [-8.545, 3.378, 20.276], [-0.187, 0.619, 20.281], [-2.965, 0.626, 20.29], [-5.742, 0.632, 20.282], [-8.545, 0.636, 20.273], [-0.188, 3.395, 20.28], [-2.966, 3.389, 20.29], [-5.742, 3.382, 20.284]]}}, {"contact_face": "(100)", "contact_strains_percent": [6.6, -1.9], "area_angstrom2": 52.8, "formula": "Ga60N54Rh49", "electron_barrier_eV": 1.78, "hole_barrier_eV": 1.37, "interface_energy_J_per_m2": 0.92, "rough_electron_barrier_at_the_opposite_face_eV": 0.36, "k_mesh": [4, 4, 1], "largest_force_eV_per_angstrom": 0.105, "relaxation_settled": true, "thickest_mixed_layer_angstrom": 0.0, "contact_atoms": 49, "contact_atoms_over_3.6_angstrom_from_the_semiconductors": 30, "structure_from_the_learned_potential": {"lattice_angstrom": [[-6.377, 0.0, 0.0], [1.594, -8.284, 0.0], [2.211, 3.183, 38.506]], "species": ["Rh", "Rh", "Rh", "Rh", "Rh", "Rh", "Rh", "Rh", "Rh", "Rh", "Rh", "Rh", "Rh", "Rh", "Ga", "Ga", "Ga", "Ga", "Ga", "Ga", "N", "N", "N", "N", "N", "N", "Ga", "Ga", "Ga", "Ga", "Ga", "Ga", "N", "N", "N", "N", "N", "N", "Ga", "Ga", "Ga", "Ga", "Ga", "Ga", "N", "N", "N", "N", "N", "N", "Ga", "Ga", "Ga", "Ga", "Ga", "Ga", "N", "N", "N", "N", "N", "N", "Ga", "Ga", "Ga", "Ga", "Ga", "Ga", "N", "N", "N", "N", "N", "N", "Ga", "Ga", "Ga", "Ga", "Ga", "Ga", "N", "N", "N", "N", "N", "N", "Ga", "Ga", "Ga", "Ga", "Ga", "Ga", "N", "N", "N", "N", "N", "N", "Ga", "Ga", "Ga", "Ga", "Ga", "Ga", "N", "N", "N", "N", "N", "N", "Ga", "Ga", "Ga", "Ga", "Ga", "Ga", "N", "N", "N", "N", "N", "N", "Ga", "Ga", "Ga", "Ga", "Ga", "Ga", "Rh", "Rh", "Rh", "Rh", "Rh", "Rh", "Rh", "Rh", "Rh", "Rh", "Rh", "Rh", "Rh", "Rh", "Rh", "Rh", "Rh", "Rh", "Rh", "Rh", "Rh", "Rh", "Rh", "Rh", "Rh", "Rh", "Rh", "Rh", "Rh", "Rh", "Rh", "Rh", "Rh", "Rh", "Rh"], "cartesian_positions_angstrom": [[-4.789, -2.774, -16.283], [-3.425, -5.14, -16.253], [-6.151, -0.402, -16.251], [-2.069, -7.484, -16.234], [0.466, -6.34, -16.233], [-0.908, -3.96, -16.208], [-2.287, -1.581, -16.207], [-4.245, -1.007, -14.394], [-5.333, -4.544, -14.384], [-1.504, -5.734, -14.337], [-2.906, -3.368, -14.327], [-0.296, -2.178, -14.324], [-0.114, -8.09, -14.332], [-3.991, -6.916, -14.272], [-4.784, -2.772, -12.697], [-6.309, -0.3, -12.669], [-3.278, -5.244, -12.661], [-1.865, -7.861, -12.65], [0.226, -5.975, -12.649], [-1.606, -2.772, -12.485], [0.039, -5.576, -10.729], [-4.775, -2.763, -10.733], [-1.633, -8.232, -10.727], [0.008, -0.038, -10.726], [-3.189, -5.482, -10.714], [-1.594, -2.762, -10.617], [0.035, -3.718, -10.064], [-1.617, -0.876, -10.058], [-4.743, -6.472, -10.054], [-4.777, -0.93, -10.047], [-1.591, -6.406, -10.043], [-3.209, -3.674, -10.006], [0.009, -3.69, -8.126], [-1.602, -0.909, -8.122], [-4.769, -6.451, -8.117], [-4.78, -0.925, -8.113], [-1.592, -6.432, -8.11], [-3.193, -3.679, -8.087], [-1.587, -2.757, -7.465], [0.011, -5.526, -7.457], [0.001, -0.003, -7.456], [-1.597, -8.277, -7.454], [-3.186, -5.522, -7.444], [-4.786, -2.76, -7.443], [-3.187, -5.524, -5.509], [-4.784, -2.76, -5.508], [0.004, -5.524, -5.517], [-1.59, -2.76, -5.522], [-3.189, 0.001, -5.515], [0.0, -0.0, -5.517], [-4.781, -6.444, -4.861], [0.0, -3.682, -4.862], [-1.591, -6.442, -4.862], [-3.185, -3.68, -4.864], [-4.782, -0.918, -4.861], [-1.594, -0.92, -4.864], [-4.783, -6.443, -2.917], [0.0, -3.682, -2.917], [-1.594, -6.443, -2.917], [-3.188, -3.682, -2.917], [-4.783, -0.92, -2.917], [-1.594, -0.92, -2.917], [-3.188, -5.522, -2.277], [-4.783, -2.761, -2.277], [0.0, -5.522, -2.277], [-1.594, -2.761, -2.277], [-3.188, 0.0, -2.277], [0.0, 0.0, -2.277], [-3.188, -5.522, -0.32], [-4.783, -2.761, -0.32], [0.0, -5.522, -0.32], [-1.594, -2.761, -0.32], [-3.188, 0.0, -0.32], [0.0, 0.0, -0.32], [-4.783, -6.443, 0.32], [0.0, -3.682, 0.32], [-1.594, -6.443, 0.32], [-3.188, -3.682, 0.32], [-4.783, -0.92, 0.32], [-1.594, -0.92, 0.32], [-4.783, -6.443, 2.277], [0.0, -3.682, 2.277], [-1.594, -6.443, 2.277], [-3.188, -3.682, 2.277], [-4.783, -0.92, 2.277], [-1.594, -0.92, 2.277], [-3.188, -5.522, 2.917], [-4.783, -2.761, 2.917], [0.0, -5.522, 2.917], [-1.594, -2.761, 2.917], [-3.188, 0.0, 2.917], [0.0, 0.0, 2.917], [-3.19, -5.522, 4.871], [-4.784, -2.761, 4.87], [0.001, -5.523, 4.87], [-1.594, -2.761, 4.872], [-3.189, -0.0, 4.872], [-0.0, -0.0, 4.87], [-4.783, -6.444, 5.509], [0.001, -3.682, 5.509], [-1.593, -6.441, 5.508], [-3.19, -3.68, 5.507], [-4.784, -0.92, 5.508], [-1.592, -0.919, 5.509], [-3.192, -3.68, 7.459], [-1.593, -6.44, 7.461], [-4.787, -0.92, 7.462], [-4.784, -6.446, 7.464], [-1.59, -0.918, 7.464], [0.003, -3.684, 7.464], [-1.595, -2.763, 8.09], [-1.597, -8.284, 8.088], [-3.192, -5.521, 8.094], [0.003, -5.523, 8.104], [-4.783, -2.757, 8.104], [-4.78, -8.281, 8.112], [-1.597, -8.282, 10.034], [-1.596, -2.758, 10.039], [-3.19, -5.522, 10.043], [-4.78, -2.76, 10.062], [0.008, -5.52, 10.066], [-4.773, -8.282, 10.078], [-1.612, -6.446, 10.713], [-1.613, -0.93, 10.718], [-3.196, -3.679, 10.745], [-0.01, -3.688, 10.75], [-4.772, -0.916, 10.786], [-4.771, -6.444, 10.792], [-0.426, -6.133, 12.97], [-1.8, -3.752, 12.955], [-3.185, -1.365, 12.949], [-2.967, -7.274, 12.954], [-0.668, -0.207, 12.993], [-5.686, -2.554, 12.989], [-4.322, -4.908, 12.978], [-0.98, -7.872, 14.747], [-2.353, -5.492, 14.751], [-1.197, -1.969, 14.762], [-3.716, -3.114, 14.776], [0.172, -4.338, 14.781], [-5.078, -0.755, 14.795], [-4.842, -6.691, 14.798], [-0.413, -6.103, 16.64], [-4.268, -4.907, 16.649], [-1.773, -3.732, 16.64], [-0.639, -0.186, 16.645], [-2.898, -7.271, 16.651], [-5.641, -2.547, 16.647], [-3.13, -1.357, 16.648], [-4.861, -6.69, 18.531], [-2.349, -5.509, 18.53], [0.153, -4.32, 18.524], [-5.083, -0.772, 18.531], [-0.983, -7.873, 18.526], [-3.718, -3.144, 18.527], [-1.213, -1.955, 18.527], [-2.933, -7.284, 20.409], [-0.401, -6.084, 20.406], [-4.286, -4.915, 20.412], [-3.16, -1.376, 20.404], [-0.627, -0.176, 20.409], [-1.78, -3.73, 20.393], [-5.651, -2.544, 20.411]]}, "structure_relaxed_in_r2scan": {"lattice_angstrom": [[-6.377, 0.0, 0.0], [1.594, -8.284, 0.0], [2.235, 3.192, 38.437]], "species": ["Rh", "Rh", "Rh", "Rh", "Rh", "Rh", "Rh", "Rh", "Rh", "Rh", "Rh", "Rh", "Rh", "Rh", "Ga", "Ga", "Ga", "Ga", "Ga", "Ga", "N", "N", "N", "N", "N", "N", "Ga", "Ga", "Ga", "Ga", "Ga", "Ga", "N", "N", "N", "N", "N", "N", "Ga", "Ga", "Ga", "Ga", "Ga", "Ga", "N", "N", "N", "N", "N", "N", "Ga", "Ga", "Ga", "Ga", "Ga", "Ga", "N", "N", "N", "N", "N", "N", "Ga", "Ga", "Ga", "Ga", "Ga", "Ga", "N", "N", "N", "N", "N", "N", "Ga", "Ga", "Ga", "Ga", "Ga", "Ga", "N", "N", "N", "N", "N", "N", "Ga", "Ga", "Ga", "Ga", "Ga", "Ga", "N", "N", "N", "N", "N", "N", "Ga", "Ga", "Ga", "Ga", "Ga", "Ga", "N", "N", "N", "N", "N", "N", "Ga", "Ga", "Ga", "Ga", "Ga", "Ga", "N", "N", "N", "N", "N", "N", "Ga", "Ga", "Ga", "Ga", "Ga", "Ga", "Rh", "Rh", "Rh", "Rh", "Rh", "Rh", "Rh", "Rh", "Rh", "Rh", "Rh", "Rh", "Rh", "Rh", "Rh", "Rh", "Rh", "Rh", "Rh", "Rh", "Rh", "Rh", "Rh", "Rh", "Rh", "Rh", "Rh", "Rh", "Rh", "Rh", "Rh", "Rh", "Rh", "Rh", "Rh"], "cartesian_positions_angstrom": [[-4.794, -2.77, -16.237], [-3.428, -5.138, -16.218], [-6.16, -0.401, -16.216], [-2.077, -7.488, -16.2], [0.463, -6.334, -16.201], [-0.913, -3.962, -16.191], [-2.294, -1.577, -16.19], [-4.253, -1.004, -14.36], [-5.333, -4.537, -14.362], [-1.505, -5.732, -14.319], [-2.911, -3.366, -14.321], [-0.295, -2.178, -14.32], [-0.111, -8.092, -14.318], [-3.996, -6.909, -14.274], [-4.783, -2.77, -12.699], [-6.304, -0.293, -12.677], [-3.274, -5.247, -12.668], [-1.842, -7.87, -12.644], [0.22, -5.958, -12.647], [-1.61, -2.763, -12.489], [0.039, -5.577, -10.715], [-4.776, -2.761, -10.723], [-1.636, -8.23, -10.711], [0.009, -0.039, -10.718], [-3.191, -5.478, -10.705], [-1.597, -2.761, -10.61], [0.034, -3.715, -10.075], [-1.616, -0.876, -10.066], [-4.743, -6.472, -10.059], [-4.78, -0.93, -10.051], [-1.594, -6.404, -10.045], [-3.212, -3.673, -10.01], [0.008, -3.691, -8.122], [-1.603, -0.909, -8.117], [-4.769, -6.453, -8.111], [-4.781, -0.926, -8.105], [-1.594, -6.432, -8.102], [-3.194, -3.679, -8.081], [-1.588, -2.758, -7.472], [0.01, -5.527, -7.461], [-0.0, -0.005, -7.46], [-1.599, -8.278, -7.458], [-3.187, -5.523, -7.446], [-4.788, -2.761, -7.447], [-3.188, -5.522, -5.506], [-4.785, -2.759, -5.507], [0.003, -5.522, -5.516], [-1.591, -2.759, -5.522], [-3.189, 0.003, -5.514], [-0.001, 0.0, -5.515], [-4.782, -6.443, -4.862], [-0.001, -3.681, -4.863], [-1.592, -6.441, -4.862], [-3.186, -3.678, -4.865], [-4.783, -0.918, -4.862], [-1.594, -0.92, -4.865], [-4.783, -6.443, -2.917], [0.0, -3.682, -2.917], [-1.594, -6.443, -2.917], [-3.188, -3.682, -2.917], [-4.783, -0.92, -2.917], [-1.594, -0.92, -2.917], [-3.188, -5.522, -2.277], [-4.783, -2.761, -2.277], [0.0, -5.522, -2.277], [-1.594, -2.761, -2.277], [-3.188, 0.0, -2.277], [0.0, 0.0, -2.277], [-3.188, -5.522, -0.32], [-4.783, -2.761, -0.32], [0.0, -5.522, -0.32], [-1.594, -2.761, -0.32], [-3.188, 0.0, -0.32], [0.0, 0.0, -0.32], [-4.783, -6.443, 0.32], [0.0, -3.682, 0.32], [-1.594, -6.443, 0.32], [-3.188, -3.682, 0.32], [-4.783, -0.92, 0.32], [-1.594, -0.92, 0.32], [-4.783, -6.443, 2.277], [0.0, -3.682, 2.277], [-1.594, -6.443, 2.277], [-3.188, -3.682, 2.277], [-4.783, -0.92, 2.277], [-1.594, -0.92, 2.277], [-3.188, -5.522, 2.917], [-4.783, -2.761, 2.917], [0.0, -5.522, 2.917], [-1.594, -2.761, 2.917], [-3.188, 0.0, 2.917], [0.0, 0.0, 2.917], [-3.195, -5.524, 4.866], [-4.789, -2.762, 4.864], [-0.004, -5.524, 4.865], [-1.598, -2.763, 4.867], [-3.193, -0.002, 4.868], [-0.005, -0.001, 4.864], [-4.79, -6.447, 5.511], [-0.004, -3.685, 5.511], [-1.598, -6.442, 5.508], [-3.196, -3.682, 5.507], [-4.791, -0.922, 5.508], [-1.596, -0.921, 5.51], [-3.204, -3.685, 7.454], [-1.603, -6.445, 7.456], [-4.8, -0.927, 7.458], [-4.796, -6.454, 7.462], [-1.599, -0.925, 7.461], [-0.008, -3.692, 7.463], [-1.607, -2.772, 8.094], [-1.61, -8.292, 8.086], [-3.204, -5.528, 8.095], [-0.008, -5.532, 8.113], [-4.795, -2.764, 8.113], [-4.791, -8.289, 8.123], [-1.616, -8.29, 10.022], [-1.614, -2.766, 10.039], [-3.204, -5.531, 10.036], [-4.792, -2.768, 10.068], [-0.009, -5.528, 10.076], [-4.787, -8.289, 10.094], [-1.634, -6.464, 10.724], [-1.641, -0.938, 10.724], [-3.207, -3.698, 10.763], [-0.029, -3.687, 10.764], [-4.778, -0.926, 10.807], [-4.782, -6.442, 10.809], [-0.401, -6.103, 12.955], [-1.772, -3.734, 12.957], [-3.152, -1.359, 12.949], [-2.928, -7.266, 12.958], [-0.638, -0.184, 12.966], [-5.656, -2.544, 12.984], [-4.291, -4.897, 12.98], [-0.963, -7.862, 14.74], [-2.332, -5.49, 14.748], [-1.189, -1.95, 14.752], [-3.696, -3.113, 14.767], [0.172, -4.324, 14.773], [-5.066, -0.755, 14.779], [-4.838, -6.684, 14.781], [-0.398, -6.09, 16.633], [-4.258, -4.9, 16.624], [-1.757, -3.719, 16.631], [-0.621, -0.175, 16.633], [-2.891, -7.263, 16.63], [-5.627, -2.538, 16.628], [-3.115, -1.347, 16.632], [-4.838, -6.679, 18.51], [-2.332, -5.497, 18.514], [0.177, -4.31, 18.507], [-5.062, -0.76, 18.511], [-0.965, -7.861, 18.513], [-3.702, -3.131, 18.51], [-1.192, -1.943, 18.511], [-2.912, -7.273, 20.381], [-0.384, -6.079, 20.378], [-4.268, -4.903, 20.384], [-3.136, -1.361, 20.376], [-0.61, -0.167, 20.381], [-1.759, -3.721, 20.369], [-5.632, -2.537, 20.384]]}}], "notes_on_the_results": {"notes": ["in 1 of its 4 cells the two crystals have mixed, so the interface isn't abrupt: the barrier there is that of the mixed layer found, and not of the contact's own crystal and face, and the interface energy includes the heat of that reaction, as far as this thin cell and short search let it go", "the search could add or remove atoms at the chemical potentials given, as if from a reservoir, and the interface energy includes what that gained; had the two crystals been their only source, with pure elements left over, the same cells would give 1.53 J/m², or less if those elements reacted in turn"]}, "run_times": ["structure search with the learned potential PET-MAD, 6 runs (79 to 196 atoms): 330 to 1,084 s each on 16 vCPUs (AMD EPYC).", "r²SCAN relaxation in our DFT code, 4 runs (79 to 189 atoms): 131 to 581 s each on 16 vCPUs (AMD EPYC).", "r²SCAN single point in our DFT code (137 atoms): 923 s on 16 vCPUs (AMD EPYC).", "r²SCAN single point in our DFT code, 3 runs (79 to 189 atoms): 91 to 320 s each on 16 vCPUs (AMD EPYC)."]}